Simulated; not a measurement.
{"reaction": "GeCl4(thf) → GeCl4 + THF", "what": "Loss of thf from tetrachloro(tetrahydrofuran)germanium as a neutral molecule, in the gas", "ligands": {"thf": "tetrahydrofuran"}, "about": "Each species is calculated as one uncharged molecule in vacuum, in its lowest form found, whatever its form in a real solid, liquid or vapour. Molecules are chosen to fill series, and some have never been made.", "series": ["Loss of thf from MCl4(thf) as a neutral molecule, in the gas", "Loss of L from GeCl4L as a neutral molecule, in the gas"], "method": {"program": "The DFT code, in Gaussian basis sets, with all electrons and scalar relativity (X2C).", "structures": "Shapes, conformers and spins were searched with the learned potential OrbMol-v2. The lowest few of each spin were then relaxed in PBE0-D3(BJ), which also gave the harmonic vibrations. That used x2c-TZVPPall on C and H, and the energies' basis on other atoms.", "energies": "Single points on those structures, each with a search for lower electronic states, in x2c-TZVPPall (quadruple zeta from K on) with added diffuse functions, and with no counterpoise correction. Open shells are unrestricted, and so is a singlet where that lowers it. Each species has the spin that is lowest in ωB97M-V, which is the main method. ωB97M(2) is a double hybrid.", "CCSD(T)": "On restricted Hartree–Fock orbitals, in x2c-TZVPPall, plus MP2's change on going to x2c-QZVPPall with added diffuse functions. Hf to Hg instead have cc-pwCVTZ-PP and cc-pwCVQZ-PP, with core potentials. The valence is correlated, with any shells just under it, and the rest is frozen. It isn't extrapolated to a complete basis.", "thermal_terms": "An ideal gas at 1 bar, of rigid rotors with PBE0-D3(BJ)'s unscaled harmonic vibrations. The entropy of modes under about 100 cm⁻¹ is damped by Grimme's formula. Only one conformer counts, so entropies and free energies of floppy molecules are rough. All the methods share these terms, and the spin–orbit shift.", "charges_and_bond_orders": "Intrinsic charges and spin populations come from the DFT code's own form of intrinsic atomic orbitals, and bond orders are Wiberg–Mayer indices in similar orbitals.", "spin_orbit_coupling": "Only degenerate radicals' first-order lowering is counted, from their PBE0 orbitals, or for a free atom from the DFT code's built-in PBE atom."}, "check_against_measurements": "This reaction counts as unchecked, as the check had too few cases like it. On 25 measured binding enthalpies of neutral ligands (mostly CO on transition metals, and amines and ethers on group 13), ωB97M-V is off by a mean of 13 kJ/mol (12%), and misses the marks that were set beforehand.", "check_of_the_search": "Of 139 random reactions that were searched again, with 2.5 times the effort and other random starts, 0 of 263 species and 2 of 32 saddles came out over 4 kJ/mol lower. The largest fall in a barrier was 41 kJ/mol (13%). The reaction enthalpies moved by a mean of 0.1 kJ/mol (0.04%). That leaves out 1 whose repeat hadn't ended.", "products_less_reactants": {"enthalpy_at_298_K_kJ_per_mol": {"ωB97M-V": 18.1, "PBE0-D3(BJ)": 14.8, "r²SCAN-D4": 14.3, "ωB97M(2)": 17.1, "CCSD(T)": 17.7}, "agreement": "The 5 values agree on its sign. They span 4 kJ/mol, or 21% of ωB97M-V's.", "its_parts_kJ_per_mol": {"ωB97M-V electronic energy": 24.1, "spin–orbit shift": 0.0, "PBE0-D3(BJ) zero-point energy": -3.3, "heating to 298 K": -2.7}, "PBE0-D3(BJ)_entropy_at_298_K_J_per_mol_K": 136, "ωB97M-V_Gibbs_energy_at_1_bar_kJ_per_mol": {"298 K": -23, "500 K": -54, "700 K": -86}, "D3(BJ)_dispersion's_part_of_PBE0's_value_kJ_per_mol": 16.2}, "the_broken_bond_in_PBE0-D3(BJ)": {"ligand": "thf", "binds": "not bonded to the centre", "distances_Å": {"Ge–O": 3.254}, "bond_order": 0.0, "ligand's_intrinsic_charge_e": 0.0, "ligand's_Bader_charge_e": -0.01, "electronic_energy_to_part_the_unrelaxed_fragments_kJ_per_mol": 23, "their_relaxation_afterwards_kJ_per_mol": {"the rest": -2, "the ligand": 0}}, "ceilings_on_the_rate": {"method": "A rough ceiling, as no path was searched: the equilibrium constant, times the rate at which the two products would rejoin if every collision of hard spheres 5 Å across did so, and at most kT/h. A barrier to rejoining, a change of spin or the need to line up makes the real rate lower, perhaps by powers of ten. It's the forward rate alone, in the high-pressure limit, so a small molecule at a reactor's pressure can be far slower, and a surface far faster. The rates aren't checked against measurements, and an error of 10 kJ/mol changes one 8-fold at 300 °C. The methods share their entropies, whose error can be tenfold too, and isn't in the spread.", "200 °C": "In every method it's at the cap that kT/h sets, 10^13.0 per s, so the energies don't limit it.", "300 °C": "In every method it's at the cap that kT/h sets, 10^13.1 per s, so the energies don't limit it.", "400 °C": "In every method it's at the cap that kT/h sets, 10^13.1 per s, so the energies don't limit it."}, "species": [{"species": "GeCl4(thf)", "name": "tetrachloro(tetrahydrofuran)germanium", "formula": "C4H8Cl4GeO", "spin": "singlet", "starts_relaxed": {"by the learned potential": 40, "by DFT, until clearly higher": 5}, "in_PBE0-D3(BJ)": {"bonds_to_the_centre": [{"ligand": "Cl", "count": 3, "distances_Å": {"Ge–Cl": 2.112}, "bond_order": 0.9, "relaxed_force_constant_N_per_m": 272, "ligand's_intrinsic_charge_e": -0.25}, {"ligand": "Cl", "count": 1, "distances_Å": {"Ge–Cl": 2.123}, "bond_order": 0.88, "relaxed_force_constant_N_per_m": 260, "ligand's_intrinsic_charge_e": -0.27}, {"ligand": "thf", "count": 1, "binds": "not bonded to the centre", "distances_Å": {"Ge–O": 3.254}, "bond_order": 0.0, "ligand's_intrinsic_charge_e": 0.0}], "angles_degrees": {"Cl–Ge–Cl": [107, 111, 112]}, "centre's_charge_e": {"intrinsic": 1.03, "Bader": 2.0}, "dipole_moment_D": 2.26, "highest_filled_level_eV": -7.54, "orbital_gap_eV": 5.21, "zero_point_energy_kJ_per_mol": 325.6, "entropy_at_298_K_J_per_mol_K": 509, "strongest_harmonic_infrared_bands_[cm⁻¹,km/mol]": [[442, 100], [456, 145], [1132, 59], [2995, 64], [3010, 70]], "atoms_Å": "Ge 0.000 0.000 0.000; Cl -0.376 2.069 0.190; Cl -1.017 -0.670 -1.739; Cl 2.052 -0.410 -0.270; Cl -0.792 -1.079 1.639; C 0.394 1.066 4.621; C 1.282 -0.190 4.622; C 2.194 0.010 3.404; O 1.607 1.041 2.631; C 1.044 1.945 3.560; H -0.625 0.815 4.324; H 0.349 1.556 5.594; H 1.866 -0.280 5.538; H 0.683 -1.095 4.523; H 3.201 0.316 3.717; H 2.283 -0.872 2.771; H 0.347 2.588 3.025; H 1.835 2.570 3.998"}}, {"species": "GeCl4", "name": "germanium tetrachloride", "formula": "Cl4Ge", "spin": "singlet", "starts_relaxed": {"by the learned potential": 16, "by DFT, until clearly higher": 3}, "in_PBE0-D3(BJ)": {"bonds_to_the_centre": [{"ligand": "Cl", "count": 4, "distances_Å": {"Ge–Cl": 2.113}, "bond_order": 0.9, "relaxed_force_constant_N_per_m": 276, "ligand's_intrinsic_charge_e": -0.26}], "angles_degrees": {"Cl–Ge–Cl": [109, 110]}, "centre's_charge_e": {"intrinsic": 1.03, "Bader": 1.99}, "dipole_moment_D": 0.0, "highest_filled_level_eV": -9.67, "orbital_gap_eV": 7.15, "zero_point_energy_kJ_per_mol": 15.0, "entropy_at_298_K_J_per_mol_K": 348, "strongest_harmonic_infrared_bands_[cm⁻¹,km/mol]": [[167, 23], [456, 248]], "atoms_Å": "Ge 0.000 0.000 0.000; Cl -0.201 1.581 -1.387; Cl -1.105 0.449 1.744; Cl 2.038 -0.244 0.501; Cl -0.732 -1.786 -0.858"}}, {"species": "THF", "name": "tetrahydrofuran", "formula": "C4H8O", "smiles": "C1CCOC1", "spin": "singlet"}], "notes_on_the_results": {"remarks": ["In the lowest form found, thf is only loosely held, over 1.3 times the sum of the covalent radii from the centre."]}, "run_times": ["search over shapes, conformers and spins, with the learned potential OrbMol-v2, 3 runs (5 to 18 atoms): 16 to 140 s each on 4 vCPUs (AMD EPYC).", "PBE0-D3(BJ) relaxations and vibrations, in the DFT code (18 atoms): 884 s on 8 vCPUs (AMD EPYC).", "single points in four functionals, with PBE0's charges and bond orders, in the DFT code (18 atoms): 173 s on 8 vCPUs (AMD EPYC).", "PBE0-D3(BJ) relaxations and vibrations, in the DFT code, 2 runs (5 to 13 atoms): 22 to 120 s each on 4 vCPUs (AMD EPYC).", "single points in four functionals, with PBE0's charges and bond orders, in the DFT code, 2 runs (5 to 13 atoms): 26 to 46 s each on 4 vCPUs (AMD EPYC).", "CCSD(T) in a triple-zeta basis, and MP2 in a quadruple-zeta one, in the DFT code (18 atoms): 21 s on one H200.", "CCSD(T) in a triple-zeta basis, and MP2 in a quadruple-zeta one, in the DFT code (5 atoms): 21 s on 8 vCPUs (AMD EPYC).", "CCSD(T) in a triple-zeta basis, and MP2 in a quadruple-zeta one, in the DFT code (13 atoms): 18 s on 16 vCPUs (AMD EPYC).", "PBE0-D3(BJ) single points of the two unrelaxed fragments, in the DFT code (5 atoms): 8 s on 8 vCPUs (AMD EPYC)."]}